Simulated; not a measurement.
{"formula": "KNaBe2F6", "space_group": "C2/c", "property": "elastic stiffness", "method": {"name": "r²SCAN, from the stresses under strains of about 1% with the atoms relaxed, at 0 K", "program": "dft", "known_error": "In our tests of r²SCAN on semiconductors and insulators without moments, the bulk modulus was typically 6% from the measured one (167 crystals), and the shear modulus 4%, mostly too high (57)."}, "notes": ["The constants are the independent ones, in Voigt's notation, with x along a and y in the plane of a and b.", "The first three moduli are a polycrystal's, as Hill's means of Reuss's and Voigt's bounds, and they give the sound speeds and the Debye temperature. The hydrostatic bulk modulus is a single crystal's, in the limit of zero pressure. The minimum conductivity is Cahill's estimate of what vibrations alone would carry in the same solid fully disordered, at high temperature, and isn't the crystal's.", "An elastically stable crystal can still have unstable vibrations.", "The remaining notes are on the crystal's structure and ground state.", "The gap of a halide in r²SCAN is typically 25 to 35% too narrow, by our tests."], "values": {"bulk_modulus_GPa": 44.9, "shear_modulus_GPa": 24.5, "young_modulus_GPa": 62.1, "poisson_ratio": 0.27, "elastically_stable": true, "elastic_constants_GPa": {"C11": 72.8, "C12": 34.7, "C13": 22.9, "C22": 66.5, "C23": 24.9, "C33": 103, "C44": 24.7, "C55": 23.2, "C66": 28.7, "C15": 0.8, "C25": -5.6, "C35": 13.3, "C46": -3.1}, "density_g_per_cm3": 2.64, "hydrostatic_bulk_modulus_GPa": 44.6, "bulk_modulus_bounds_GPa": [44.6, 45.3], "shear_modulus_bounds_GPa": [23.0, 26.0], "universal_anisotropy_index": 0.67, "bulk_over_shear_modulus": 1.83, "young_moduli_along_x_y_z_GPa": [53.4, 45.0, 82.2], "linear_compressibilities_along_x_y_z_per_TPa": [7.75, 8.55, 6.14], "longitudinal_sound_speed_km_per_s": 5.42, "transverse_sound_speed_km_per_s": 3.05, "mean_sound_speed_km_per_s": 3.39, "debye_temperature_K": 438, "minimum_lattice_thermal_conductivity_W_per_m_K": 1.2}, "structure": {"cell": {"a": 9.879, "b": 9.852, "c": 5.098, "beta": 99.9}, "sites": [["K", "4e", 0, 0.1894, 0.25], ["Na", "4e", 0, 0.6024, 0.25], ["Be", "8f", 0.2177, 0.0842, 0.786], ["F", "8f", 0.1271, 0.419, 0.1632], ["F", "8f", 0.1494, 0.2206, 0.734], ["F", "8f", 0.1622, 0.0107, 0.0288]], "relaxed_in": "r²SCAN", "starting_structure": "a calculated one from the Alexandria database"}, "ground_state": {"method": "r²SCAN", "program": "dft", "energy_above_hull_meV_per_atom": 0, "magnetic_order": "none"}, "run_times": {"this_property": ["r²SCAN relaxation in a fixed cell for the elastic constants, 9 runs (20 atoms, 75 k-points): from 6 s (1 step) to 24 s (5 steps) on 16 vCPUs (Intel Xeon), summing to 2.2 min."]}}